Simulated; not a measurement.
{"formula": "KCuF3", "space_group": "I4/mcm", "property": "relaxed structure and ground state", "method": {"name": "SCAN", "program": "VASP 6.6.1", "in_general": "The crystal is relaxed with density functional theory in VASP, a plane-wave PAW code, using SCAN, a meta-GGA functional, with spin. DFT starts from a learned potential's guess (PET-MAD or PET-OMat) where that lies near the starting structure, and from the starting structure too where the guess goes far. A few collinear magnetic orders are tried wherever a moment survives, and the relaxation keeps the starting symmetry unless such an order lowers it. All this is at 0 K, for perfectly ordered crystals, without zero-point energy, spin–orbit coupling, a Hubbard U or long-range dispersion forces. VASP gives the energies, forces and stresses, and our own optimiser moves the atoms and the cell, with the stress corrected for the finite cutoff."}, "values": {"volume_Å3_per_atom": 13.1, "density_g_per_cm3": 4.05, "formation_energy_eV_per_atom": -2.431, "band_gap_eV": 1.59, "least_direct_gap_eV": 1.7, "magnetic_order": "antiferromagnetic", "net_spin_moment_μB_per_formula_unit": 0.0, "largest_atomic_spin_moment_μB": 0.75}, "structure": {"cell": {"a": 5.792, "c": 7.812}, "sites": [["K", "4a", 0, 0, 0.25], ["Cu", "4d", 0, 0.5, 0], ["F", "4b", 0, 0.5, 0.25], ["F", "8h", 0.229, 0.729, 0]], "relaxed_in": "SCAN", "starting_structure": "a measured one from the Crystallography Open Database", "before_relaxation": {"space_group": "I4/mcm", "cell": {"a": 5.86, "c": 7.853}, "sites": [["K", "4a", 0, 0, 0.25], ["Cu", "4d", 0, 0.5, 0], ["F", "4b", 0, 0.5, 0.25], ["F", "8h", 0.223, 0.723, 0]]}}, "measured": ["Measured at an unlisted temperature: a = 5.860 Å and c = 7.853 Å (Physics and Chemistry of Minerals 23, 141, 1996; COD 9006349). The relaxed volume is 2.8% smaller. In the measured cell, the relaxed fractional coordinates put every atom within 0.05 Å of its measured place."], "notes_on_the_results": {"notes": ["Relaxed KCuF₃: space group I4/mcm, 10 atoms in the primitive cell, 13.10 Å³ per atom, 4.05 g/cm³", "Neighbours: K has 12 F (8 at 2.83 and 4 at 2.90 Å) [KF₁₂ cuboctahedron]. Cu has 6 F (2 at 1.88, 2 at 1.95 and 2 at 2.22 Å) [CuF₆ octahedron, uneven bonds]. F1 has 2 Cu at 1.95 Å (180° apart) and 4 K at 2.90 Å. F2 has 2 Cu at 1.88 and 2.22 Å (180° apart) and 4 K at 2.83 Å. The shortest K–Cu distance is 3.49 Å, K–K 3.91 Å and Cu–Cu 3.91 Å.", "Formation energy: −2.431 eV per atom, from bcc K (space group Im-3m), fcc Cu (space group Fm-3m) and F₂ molecules.", "Magnetism: antiferromagnetic, with no net moment. Spins are opposed in all of the Cu–Cu pairs at 3.91 Å and in none at 4.10 Å. The spins form alternating (001) layers, 3.9 Å apart. The pairs that F bridges at over 140° are Cu–F–Cu at 3.91 Å (180°), all opposed; and Cu–F–Cu at 4.10 Å (180°), all parallel. The moments within atomic spheres, whose radii are about 0.4 of each atom's shortest bond and so grow with it, are Cu ±0.75, F2 ±0.05 μB.", "This is the lowest state found from eight collinear starts. On the structure relaxed from parallel spins, rougher runs with fewer k-points give the states these energies in meV per Cu, by the share of Cu–Cu pairs that are opposed: this order (all at 3.94 Å and none at 4.07 Å), −36; all at 3.94 Å and half at 4.07 Å, −21; all at 3.94 Å and all at 4.07 Å, −17.3; half at 3.94 Å and half at 4.07 Å, −16.6; parallel, 0. With each relaxed and with the full k-points, this state lies 41 meV per Cu below parallel spins. The list leaves out further states, from +4.1 up.", "Band gap (SCAN): 1.59 eV, indirect. The least direct gap is 1.70 eV. That is in the zone of the magnetic cell, which is twice as large as the crystal's primitive cell and folds its bands."]}, "run_times": {"this_calculation": ["VASP, SCAN single point, 9 runs (light settings): from 86 s (10 atoms, 75 k-points) to 7.0 min (20 atoms, 32 k-points, spin-polarised) on 4 vCPUs (AMD EPYC), summing to 38 min.", "VASP, SCAN single point, 4 runs (spin-polarised): from 2.8 min (10 atoms, 144 k-points) to 8.0 min (10 atoms, 6×6×6 k-mesh) on 16 vCPUs, summing to 20 min.", "The learned potential PET-OMat, finite-difference Hessian to precondition DFT's relaxation, 2 runs: 10 s (20 atoms) and 12 s (10 atoms) on 4 vCPUs (Intel Xeon).", "VASP, SCAN relaxation, 2 runs (spin-polarised): 27 min (10 atoms, 75 k-points, 5 steps) and 30 min (20 atoms, 36 k-points, 4 steps) on 16 vCPUs (AMD EPYC).", "VASP, SCAN single point with band energies (20 atoms, 72 k-points, bands at 71 k-points, spin-polarised): 21 min on 16 vCPUs (AMD EPYC).", "Together these used 28 vCPU-hours."]}}